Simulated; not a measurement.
{"formula": "MgB2", "space_group": "P6/mmm", "property": "the elastic constants, and the bulk, shear and Young's moduli", "method": {"name": "small strains, starting from the crystal as relaxed in vdW-DF3-opt2", "program": "VASP 6.6.1", "run_in": "vdW-DF3-opt2", "as_run": ["VASP strained the relaxed crystal, in vdW-DF3-opt2."], "in_general": "The cell is strained slightly along each independent direction, its atoms are relaxed, and the elastic constants are read from the stresses, in the ground state's own method and magnetic order. The moduli are Hill's means for a dense polycrystal at 0 K. They say how a perfect crystal gives at first, and nothing of when it yields or breaks. Our DFT code, VASP or ABINIT gives the forces and stresses, and our own scripts fit the constants to them. Outside our DFT code they also relax the atoms, and they correct VASP's stress for its cutoff."}, "notes": ["VASP strained the relaxed crystal, in vdW-DF3-opt2."], "values": {"bulk_modulus_in_GPa": 150, "shear_modulus_in_GPa": 121, "Young's_modulus_in_GPa": 285}, "structure": {"cell": {"a": 3.068, "c": 3.499}, "sites": [["Mg", "1a", 0, 0, 0], ["B", "2d", "1/3", "2/3", 0.5]], "relaxed_in": "vdW-DF3-opt2", "starting_structure": "a measured one from the Crystallography Open Database"}, "notes_on_the_results": {"notes": ["Elastic constants in GPa (atoms relaxed under strains of about 2%, x along a and y in the plane of a and b): C₁₁ = 428, C₁₂ = 59.1, C₁₃ = 37.6, C₃₃ = 266, C₄₄ = 72.5.", "A polycrystal, by Hill's mean: bulk modulus 150 GPa, shear modulus 121 GPa, Young's modulus 285 GPa, Poisson's ratio 0.18."]}, "run_times": {"this_calculation": ["The learned potential PET-OMat, finite-difference Hessian to precondition DFT's relaxation, 4 runs (3 atoms): 2 to 12 s each on 4 vCPUs (AMD EPYC), summing to 27 s.", "VASP, vdW-DF3-opt2 relaxation in a fixed cell for the elastic constants, 4 runs (3 atoms, 12,096 k-points): from 30 s (1 step) to 6.3 min (3 steps) on 16 vCPUs, summing to 12 min.", "Together these used 3.3 vCPU-hours."]}}